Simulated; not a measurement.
{"formula": "KFeO2", "space_group": "Pbca", "property": "relaxed structure and ground state", "method": {"name": "r²SCAN+D3", "program": "dft", "in_general": "The crystal is relaxed with density functional theory in a plane-wave PAW code, using r²SCAN+D3, with spin. That is r²SCAN, a meta-GGA functional, with the D3(BJ) correction for dispersion forces. DFT starts from a learned potential's guess (PET-MAD or PET-OMat) where that lies near the starting structure, and from the starting structure too where the guess goes far. A few collinear magnetic orders are tried wherever a moment survives, and the relaxation keeps the starting symmetry unless such an order lowers it. All this is at 0 K, for perfectly ordered crystals, without zero-point energy, spin–orbit coupling or a Hubbard U. D3 adds an attraction between pairs of atoms, whose strength goes by their elements and their numbers of neighbours. It is used with Becke–Johnson damping and without its three-body term. D4 has one, but its pair terms differ too, since they depend on charges and have other fitted numbers. In the binding between layers, chains or molecules, that difference outweighed the triples in about half of 38 crystals that we compared. For some elements the pairs' strength can change abruptly with the number of neighbours, which put steps of up to 75 meV per atom in the energies of their measured crystals as we scaled the cells. Such steps turned up with Cr, Mn, Fe, Co, Ni, Ge, Mo, Tc, Ru, Pd, In, Sn, W, Re, Tl and Pb, though seldom with some of them."}, "notes": ["The dispersion term of r²SCAN+D3 can change abruptly with an atom's number of neighbours. As we scaled measured crystals' cells, this put steps of up to 43 meV per atom in the energies of some with Fe. We didn't check this crystal or its elements' references for such a step. One could make its cell and energy wrong."], "values": {"volume_Å3_per_atom": 15.21, "density_g_per_cm3": 3.46, "formation_energy_eV_per_atom": -1.832, "band_gap_eV": 2.75, "least_direct_gap_eV": 2.75, "magnetic_order": "antiferromagnetic", "net_spin_moment_μB_per_formula_unit": 0.0, "largest_atomic_spin_moment_μB": 3.49}, "structure": {"cell": {"a": 5.526, "b": 11.102, "c": 15.87}, "sites": [["K", "8c", 0.1973, 0.2342, 0.1832], ["K", "8c", 0.2419, 0.0168, 0.5611], ["Fe", "8c", 0.2148, 0.2358, 0.435], ["Fe", "8c", 0.2622, 0.5086, 0.8106], ["O", "8c", 0.0594, 0.5231, 0.2143], ["O", "8c", 0.0801, 0.6995, 0.0156], ["O", "8c", 0.1487, 0.5916, 0.399], ["O", "8c", 0.1782, 0.1669, 0.8415]], "relaxed_in": "r²SCAN+D3", "starting_structure": "a measured one from the Crystallography Open Database", "before_relaxation": {"space_group": "Pbca", "cell": {"a": 5.577, "b": 11.227, "c": 15.89}, "sites": [["K", "8c", 0.184, 0.238, 0.18], ["K", "8c", 0.242, 0.008, 0.572], ["Fe", "8c", 0.215, 0.237, 0.435], ["Fe", "8c", 0.243, 0.506, 0.817], ["O", "8c", 0.068, 0.519, 0.216], ["O", "8c", 0.091, 0.711, 0.017], ["O", "8c", 0.157, 0.584, 0.404], ["O", "8c", 0.218, 0.169, 0.839]]}}, "measured": ["Measured at an unlisted temperature: a = 5.577 Å, b = 11.227 Å and c = 15.890 Å (Tomkowicz and Szytuła, Journal of Physics and Chemistry of Solids 38, 1117, 1977; COD 1530885). The relaxed volume is 2.1% smaller. In the measured cell, the relaxed fractional coordinates put every atom within 0.23 Å of its measured place. One K atom's 2 nearest K in the measured crystal lie at a mean of 3.31 Å, and in the relaxed one the same atoms lie at a mean of 3.40 Å. Either the calculation or the measurement may be at fault, since published coordinates are often much less sure than the cell."], "notes_on_the_results": {"notes": ["Relaxed KFeO₂: space group Pbca, 64 atoms in the primitive cell, 15.21 Å³ per atom, 3.46 g/cm³", "Neighbours: K1 has 8 O at 2.74 to 3.33 Å and 1 Fe at 3.26 Å [1 more O at 3.58 Å]. K2 has 7 O at 2.63 to 3.38 Å, 1 Fe at 3.15 Å and 4 K at 3.32 to 3.47 Å [1 more O at 3.55 Å]. Fe1 and Fe2 have 4 O at 1.85 to 1.86 Å [FeO₄ tetrahedron, angles 107 to 114°]. O1 has 2 Fe at 1.85 Å (130° apart) and 4 K (2 at 2.67 to 2.75 and 2 at 3.19 to 3.33 Å). O2 and O3 have 2 Fe at 1.85 to 1.86 Å (130 to 138° apart) and 3 K at 2.63 to 2.96 Å. O4 has 2 Fe at 1.85 Å (138° apart) and 4 K at 2.74 to 3.31 Å. The shortest Fe–Fe distance is 3.37 Å.", "DFT ends in this structure both from the starting structure and from a learned potential's guess.", "Formation energy: −1.832 eV per atom, from bcc K (space group Im-3m), ferromagnetic bcc Fe (space group Im-3m) and O₂ molecules.", "Magnetism: antiferromagnetic, with no net moment. Spins are opposed in all of the Fe1–Fe2 pairs at 3.37 Å and in all of the Fe2–Fe2 pairs at 3.37 Å. The spins form alternating (001) layers, 2.1 Å apart. The moments within atomic spheres, whose radii are about 0.4 of each atom's shortest bond and so grow with it, are Fe1 ±3.48, Fe2 ±3.49 μB.", "This is the lowest state found from 85 collinear starts. On the structure relaxed from parallel spins, rougher runs with fewer k-points give the states these energies in meV per Fe, by the share of pairs that are opposed: this order (all of Fe2–Fe2 at 3.39 Å, all of Fe1–Fe2 at 3.39 Å, all at 3.47 Å, all of Fe1–Fe1 at 3.49 Å and none of Fe2–Fe2 at 5.58 Å), −420; half of Fe2–Fe2 at 3.39 Å, all of Fe1–Fe2 at 3.39 Å, all at 3.47 Å, all of Fe1–Fe1 at 3.49 Å and none of Fe2–Fe2 at 5.58 Å, −370; all of Fe2–Fe2 at 3.39 Å, none of Fe1–Fe2 at 3.39 Å, all at 3.47 Å, all of Fe1–Fe1 at 3.49 Å and half of Fe2–Fe2 at 5.58 Å, −325; parallel, 0. With each relaxed and with the full k-points, this state lies 455 meV per Fe below parallel spins. The list leaves out further states, from −324 up.", "Band gap (r²SCAN+D3): 2.75 eV, direct, at a point near k = (0.36, 0.5, 0.34). The valence bands are as high at the zone-boundary point k = (0.5, 0, 0), to within 0.01 eV. Here k is in the reciprocal axes of the conventional cell."]}, "run_times": {"this_calculation": ["The learned potential PET-OMat, first guess at the structure, which DFT may not use (64 atoms): 15 s on 4 vCPUs (AMD EPYC).", "r²SCAN+D3 single point, 89 runs (spin-polarised): from 12 s (64 atoms, 6 k-points, light settings) to 2.8 min (64 atoms, 48 k-points) on 16 vCPUs, summing to 39 min.", "r²SCAN+D3 single point (64 atoms, 6 k-points, light settings): 19 s on 4 vCPUs (AMD EPYC).", "r²SCAN+D3 relaxation, 3 runs (64 atoms, 8 k-points, spin-polarised): from 75 s (5 steps) to 85 s (6 steps) on 16 vCPUs, summing to 4.0 min.", "r²SCAN+D3 single point with band energies, 3 runs (64 atoms, 48 k-points, spin-polarised): from 2.8 min (bands at 10 k-points) to 3.6 min (bands at 29 k-points) on 16 vCPUs (AMD EPYC), summing to 10 min.", "s-dftd3, D3 dispersion energies at several volumes (64 atoms): 1 s on 4 vCPUs (AMD EPYC).", "Together these used 14 vCPU-hours."]}}